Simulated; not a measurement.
{"formula": "Zn2NiF6", "space_group": "C2/m", "property": "Bader charges", "method": {"name": "r²SCAN+U (U = 2.4 eV on Ni), with Bader's analysis of the density", "program": "our DFT code", "known_error": "In our tests on over 100 crystals, our DFT code's and VASP's mean charges of an element differed by 0.01 e in the median, and by about 0.3 e at most, in perchlorates, where our DFT code's match a calculation with all the electrons."}, "notes": ["A Bader charge is not an oxidation state: in a salt it's usually smaller, and in an alloy it also counts how the atoms share the space.", "Our own script averages the atoms' charges, and gives any maximum of the density on a bond between two like atoms of a non-metal or metalloid to those atoms.", "The remaining notes are on the crystal's structure and ground state.", "In our tests on five chlorides and bromides, the gap in r²SCAN with a U was up to 1.5 eV too narrow. We have tested no fluoride, whose gap may be several eV too narrow.", "r²SCAN+U can choose the wrong magnetic order, or give one to a crystal that really has none."], "structure": {"cell": {"a": 10.172, "b": 3.637, "c": 6.538, "beta": 116.48}, "sites": [["Zn", "4i", 0.1759, 0, 0.6377], ["Ni", "2a", 0, 0, 0], ["F", "4i", 0.0062, 0, 0.7067], ["F", "4i", 0.297, 0, 0.4146], ["F", "4i", 0.3652, 0, 0.9208]], "relaxed_in": "r²SCAN+U (U = 2.4 eV on Ni)", "starting_structure": "a calculated one from the Alexandria database"}, "values": {"mean_charges_e": {"Zn": 1.53, "Ni": 1.52, "F": -0.76}, "mean_basin_volumes_Å3": {"Zn": 8.9, "Ni": 10.1, "F": 13.4}}, "ground_state": {"method": "r²SCAN+U", "program": "our DFT code", "energy_above_hull_meV_per_atom": 105, "magnetic_order": "antiferromagnetic"}, "run_times": {"this_property": ["Our DFT code, r²SCAN+U single point with Bader charges (18 atoms, 200 k-points, spin-polarised): 38 s on 16 vCPUs (AMD EPYC)."]}}